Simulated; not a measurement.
{"formula": "SrCaMg2Ni", "space_group": "P4/mmm", "property": "plasma frequency and Fermi velocity", "method": {"name": "r²SCAN", "program": "The DFT code and BoltzTraP2 26.3.1", "known_error": "In our tests on 28 metals, its plasma frequencies missed the measured ones by 13% in the median and were mostly too high, most of all in the magnets Fe and FeSn, at 1.7 and 2.6 times the measured."}, "notes": ["BoltzTraP2 interpolated the bands from 900 irreducible k-points. The sums over the Fermi surface are at 300 K, without spin–orbit coupling. The plasma frequency is Drude's, unscreened. All electrons are taken to have one mean free path λ, which isn't calculated. Correlations that make electrons heavier are left out.", "These are the figures of the magnetic order that is given, and can change much with that order."], "caution": "The crystal's structure or ground state is in some doubt; see the notes after the results.", "values": {"plasma_frequency_eV": 3.74, "rms_fermi_velocity_1e5_m_per_s": 5.13, "resistivity_times_mean_free_path_1e-16_ohm_m2": 19.3, "lowest_plasma_frequency_eV": 3.48, "highest_plasma_frequency_eV": 4.22, "resistivity_times_mean_free_path_along_best_axis_1e-16_ohm_m2": 15.6, "resistivity_times_mean_free_path_along_worst_axis_1e-16_ohm_m2": 21.9, "spin_polarisation_of_current_percent": 7}, "structure": {"cell": {"a": 5.169, "c": 5.197}, "sites": [["Sr", "1a", 0, 0, 0], ["Ca", "1c", 0.5, 0.5, 0], ["Mg", "2e", 0, 0.5, 0.5], ["Ni", "1d", 0.5, 0.5, 0.5]], "relaxed_in": "r²SCAN", "starting_structure": "a calculated one from the Alexandria database"}, "ground_state": {"method": "r²SCAN", "program": "dft", "energy_above_hull_meV_per_atom": 102, "magnetic_order": "ferromagnetic"}, "notes_on_the_results": {"notes": ["The plasma frequency is 3.48 eV in the ab plane and 4.22 along c, with a root mean square of 3.74.", "The resistivity times λ is 21.9 × 10⁻¹⁶ Ω m² in the ab plane and 15.6 along c, with a harmonic mean of 19.3.", "The mean plasma frequency is 2.74 eV for the majority spin and 2.55 eV for the minority spin, which add in squares. In these sums the two spins have 0.32 and 0.24 states per eV and atom, with root-mean-square velocities of 4.99 and 5.32 × 10⁵ m/s. With one relaxation time, the current's spin polarisation is 7%, in favour of the majority spin.", "The remaining notes are on the crystal's structure and ground state.", "DFT often gives a metal weak moments that the real one lacks, so this one's may not be real."]}, "run_times": {"this_property": ["r²SCAN single point with band energies (5 atoms, 600 k-points, bands at 70 k-points, spin-polarised): 56 s on 4 vCPUs (Intel Xeon).", "r²SCAN single point with band energies, 6 runs (5 atoms, 600 k-points, spin-polarised): from 8 s (bands at 150 k-points) to 65 s (bands at 320 k-points) on 16 vCPUs, summing to 2.6 min.", "BoltzTraP2, band interpolation and Boltzmann transport, 4 runs (5 atoms, 10 bands): from 6 s (70 irreducible k-points) to 12 s (900 irreducible k-points) on 4 vCPUs (AMD EPYC), summing to 32 s.", "Together these used 47 vCPU-minutes."]}}